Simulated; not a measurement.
{"formula": "HfNbMn4", "space_group": "P-3m1", "property": "orbital make-up of the electronic states", "method": {"name": "r²SCAN, with Löwdin's projections of the states", "program": "our DFT code", "known_error": "In our tests on 61 crystals, our DFT code and VASP agreed within 0.05 eV on a centre and 1 point on a share nine times in ten, but another choice of orbitals often changes a share by 10 to 60% of itself, and typically moves a centre by 0.1 eV, or by 0.3 for an early metal's d and 0.7 for a metal's p."}, "notes": ["Our DFT code projects the states on free atoms' orbitals, made orthogonal by Löwdin's method, and our own script averages over energy, so counts and shares are approximate.", "A shell's centre is the mean energy of the middle 80% of its filled states, over all its element's atoms, and its marks are the means around their 10% and 90% points. Its count includes its share of the bonds, so a formally empty shell has one too.", "Energies are from the Fermi level, and states are counted down to −12 eV, or −17 for Hf 5d and Nb 4d. A shell may have gaps between its marks, so its centre is a mean and needn't be a level. Weight in a distant band can pull a mark far out, and the centre too.", "Densities of states are of both spins, and are converged to about 5%, except beside narrow peaks and in dips. Those at the Fermi level are averaged over about 0.1 eV, so beside a steep edge they take in its tail.", "The rest of the states lies in shells that aren't named, such as most elements' outer s, or in no orbital, as between the atoms. Most metals' empty p shells aren't projected on, so their neighbours' counts and shares take in part of that weight.", "These states are calculated without spin–orbit coupling, which would split Hf 5d.", "The remaining notes are on the crystal's structure and ground state.", "A non-collinear magnetic order, of which none was calculated, may be lower.", "r²SCAN can give a metal moments that are too large, or that the real one lacks, and can choose the wrong order.", "r²SCAN's large moments on Mn made several metals' volumes over 5% too large in our tests."], "caution": "The crystal's structure or ground state is in some doubt; see the notes after the results.", "structure": {"cell": {"a": 5.089, "c": 8.16}, "sites": [["Hf", "2d", "1/3", "2/3", 0.0718], ["Nb", "2d", "1/3", "2/3", 0.4353], ["Mn", "1a", 0, 0, 0], ["Mn", "1b", 0, 0, 0.5], ["Mn", "6i", 0.1714, 0.8286, 0.7468]], "relaxed_in": "r²SCAN", "starting_structure": "a calculated one, made by putting other elements into a structure from the Materials Project or the Crystallography Open Database and relaxing it with the learned potential PET-OMat"}, "values": {"filled_shells": {"Hf 5d": {"electrons_per_atom": 3.2, "centre_eV": -2.0, "lower_mark_eV": -4.4, "upper_mark_eV": -0.4}, "Nb 4d": {"electrons_per_atom": 4.4, "centre_eV": -1.89, "lower_mark_eV": -4.2, "upper_mark_eV": -0.4}, "Mn 3d": {"electrons_per_atom": 5.7, "centre_eV": -2.8, "lower_mark_eV": -4.1, "upper_mark_eV": -0.9}}, "states_at_the_fermi_level_per_eV_per_atom": 0.67, "mean_states_per_eV_per_atom_in_ranges_from_the_fermi_level": {"−1.5 to 0 eV": 1.07, "−0.3 to 0 eV": 0.71, "0 to 0.3 eV": 0.65, "0 to 1.5 eV": 1.08}, "shares_at_the_fermi_level_percent": {"Mn 3d": 44, "Nb 4d": 25, "Hf 5d": 14, "the rest": 17}, "states_at_the_fermi_level_per_eV_per_atom_of_its_element": {"Hf 5d": 0.56, "Nb 4d": 1.03, "Mn 3d": 0.44}}, "ground_state": {"method": "r²SCAN", "program": "our DFT code", "energy_above_hull_meV_per_atom": 4, "magnetic_order": "antiferromagnetic"}, "notes_on_the_results": {"notes": ["Within 1.5 eV of the Fermi level the density of states, per eV and atom and averaged over about 0.1 eV, is highest (1.54) at −1.10 eV. It stays above half of that from −2.18 to −0.33 eV, which reaches beyond those 1.5 eV. Within 1.5 eV of the Fermi level it is lowest (0.64) at +0.10 eV.", "The remaining notes are on the crystal's structure and ground state.", "In its magnetic order, a distortion strains the crystal by up to 1.4% and shifts atoms by up to 0.09 Å, which is averaged out in the structure that is given."]}, "run_times": {"this_property": ["Our DFT code, r²SCAN single point with density of states (24 atoms, 140 k-points, 832-point k-mesh for the density of states, spin-polarised): 3.3 min on 16 vCPUs (AMD EPYC)."]}}